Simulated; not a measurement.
{"formula": "CaVF4", "space_group": "I4_1md", "property": "magnetocrystalline anisotropy and orbital moments", "method": {"name": "r²SCAN with spin–orbit coupling, in the projected form, by second variation, without the spins' canting", "program": "dft", "known_error": "On insulators with first-row d³ or high-spin d⁵ ions in our tests, it missed the measured anisotropy by up to 0.35 meV per magnetic atom. On eight of those in the DFT code, second variation missed by up to 0.13 meV, which was half of that crystal's measured value, and gave the wrong sign for one with a tiny anisotropy. r²SCAN has no unique form for spins that can tilt. On 60 random magnets with small cells, in the DFT code but with older PAW data and coarser k-meshes, the spin–orbit part in its multicollinear form, which we trust less, differed from the projected form's by a median of 21%, and had the other sign for 6."}, "notes": ["These values belong to the calculated collinear order, which may well not be the real one, and another order would have others.", "The anisotropy is for 0 K, and includes the dipolar energy. We haven't tested the orbital moments against measurements.", "The remaining notes are on the crystal's structure and ground state.", "In our tests on five chlorides and bromides, the gap in r²SCAN with a U was up to 1.5 eV too narrow. We have tested no fluoride, whose gap may be several eV too narrow.", "r²SCAN+U can choose the wrong magnetic order, or give one to a crystal that really has none."], "caution": "Some of these results are doubtful; see the notes after them.", "values": {"anisotropy_constant_MJ_per_m3": -0.047, "anisotropy_energy_meV_per_magnetic_atom": -0.025, "easy_plane_at_right_angles_to": "c", "direction_is_clear_of_the_known_error": false, "spin_magnetisation_T": 0.41, "orbital_moments_μB": {"spins along c": {"V": -0.026}, "spins along [1 −1 0]": {"V": -0.027}}}, "structure": {"cell": {"a": 7.058, "c": 6.789}, "sites": [["Ca", "4a", 0, 0, 0], ["V", "4a", 0, 0, 0.4988], ["F", "8b", 0, 0.1893, 0.2655], ["F", "8b", 0, 0.1988, 0.736]], "relaxed_in": "r²SCAN+U (U = 1 eV on V)", "starting_structure": "a calculated one from the Alexandria database"}, "ground_state": {"method": "r²SCAN+U", "program": "dft", "energy_above_hull_meV_per_atom": 55, "magnetic_order": "ferromagnetic", "kind_of_order_is_decided_in_this_method": false}, "notes_on_the_results": {"notes": ["Spin–orbit coupling is added to the collinear state by second variation. In r²SCAN the spin moments within atomic spheres are V 2.27 μB. This calculation leaves out the U, so its moments and gap differ from the ground state's. Without spin–orbit coupling, and on a rough k-mesh, the gap is about 1.9 eV.", "The spins come out lying in the plane at right angles to c. Along c they cost 0.0247 meV per magnetic atom more, so K = −0.047 MJ/m³. K is less than semilocal functionals usually miss by in an insulator, so which direction is easier isn't settled.", "In meV per magnetic atom, the energy along [1 −1 0] less that along c is made of −0.0194 from spin–orbit coupling in second variation and −0.0052 from the dipolar fields between the atoms (without a sample's shape). Half the change in each element's spin–orbit energy is Ca +0.0001, V −0.0191, F −0.0005. That splits what two elements cause together equally between them, and would add up to the first part if second order were exact.", "Orbital moments are means over a site's atoms, projected on orthogonalised (Löwdin) atomic orbitals, in second variation, and positive where parallel to the atom's spin.", "The anisotropy field 2|K|/M would be 0.284 T, but no field, magnetic hardness or energy product is given as a value, since K's sign isn't settled.", "The dipolar part is summed over the spin density of the run without spin–orbit coupling. It leaves out each atom's field on itself, taking an atom to be all the points that lie nearest to it. With touching spheres as the atoms, it would be −0.0099 meV per magnetic atom, in place of −0.0052.", "In its projected form, r²SCAN sees the spin density only along the direction that is being tested, so a tilt of the spins away from that direction has no exchange field. Symmetry lets the spins cant when they lie along some of these directions. The projected form leaves out the energy of that canting, which can exceed the whole anisotropy, and reverse its sign. Second variation in the multicollinear form, which includes canting but can also give an ion a false anisotropy, above all one of spin ½, would make the whole energy along [1 −1 0] less that along c −0.0273 meV per magnetic atom, in place of −0.0247.", "The finest k-mesh has 512 points, with a smearing of 0.05 eV. The directions are compared by their free energies at that smearing. The PAW data and the cutoff, of 627 eV, are the defaults of the DFT code.", "The remaining notes are on the crystal's structure and ground state.", "The crystal's relaxation began in space group Fdd2 with 12 atoms in the primitive cell, and ended within 0.03 Å of the higher symmetry of space group I4_1md.", "The magnetic order is undecided, since the lowest states are too close to rank with confidence.", "The gap depends on the order: in r²SCAN+U and on the same k-points, another state, with opposed spins and no net moment, has a gap that is 0.20 eV wider."]}, "run_times": {"this_property": ["r²SCAN single point (12 atoms, 4×4×4 k-mesh, spin-polarised): 20 s on 4 vCPUs (Intel Xeon).", "NumPy and SciPy, dipolar sum over the spin density: 9 s on 4 vCPUs (Intel Xeon).", "r²SCAN single point with force-theorem magnetic anisotropy, continued from the converged state, 2 runs (12 atoms, 4×4×4 k-mesh, 8×8×8 k-mesh for the non-self-consistent bands, spin-polarised): 3.0 to 3.1 min each on 4 vCPUs (Intel Xeon).", "Together these used 26 vCPU-minutes."]}}